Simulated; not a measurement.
{"formula": "RbCoNpS3", "space_group": "P2_1/m", "property": "electric field gradients and quadrupole couplings", "method": {"name": "r²SCAN+rVV10", "program": "dft", "known_error": "In our tests on 74 crystals, none a known magnet or with a U, 83 quadrupole couplings lay typically 10% from the measured ones, but small ones can be far off, and in four salts with nearly degenerate d orbitals Fe's Mössbauer splittings were mostly 1.6 to 3 times too large."}, "notes": ["The gradients are for atoms at rest. Vzz is the tensor's principal value of largest size. A coupling is the size of eQVzz/h, for the isotope's tabulated quadrupole moment Q (Stone, IAEA, INDC(NDS)-0833, 2021). A site's number counts its element's sites in the structure's order.", "Spin–orbit coupling is left out, which can move the gradients at and beside Np. In our tests it moved some heavy elements' by next to nothing, and Bi's in Bi₂Se₃ by over half.", "The gradients are those of the magnetic state, whose order, uneven filling of the orbitals or slight distortion can give a site a gradient or an asymmetry that the structure's symmetry forbids. Where it makes a site's atoms differ, the largest is given. An NQR line leaves out the hyperfine field of that order, which would split it.", "The remaining notes are on the crystal's structure and ground state.", "A partly filled 5f shell has several states in r²SCAN, and a calculation can end in one that is up to 0.1 eV per atom above the lowest, with another gap and another ranking of the magnetic orders.", "The ground state's moments on neptunium are the spins alone, without the orbital moments that spin–orbit coupling brings. The real moments on neptunium, and their order, may be quite different, or they may vanish.", "r²SCAN puts the filled 5f levels of neptunium too high and the empty ones too low, so the real gap may be much wider than r²SCAN's.", "r²SCAN+rVV10 can choose the wrong magnetic order, or give one to a crystal that really has none."], "caution": "Some of these results are doubtful; see the notes after them.", "structure": {"cell": {"a": 9.014, "b": 3.956, "c": 9.221, "beta": 109}, "sites": [["Rb", "2e", 0.2057, 0.25, 0.2414], ["Co", "2e", 0.0765, 0.25, 0.5992], ["Np", "2e", 0.6789, 0.25, 0.1588], ["S", "2e", 0.1205, 0.25, 0.8581], ["S", "2e", 0.5365, 0.25, 0.8448], ["S", "2e", 0.8142, 0.25, 0.4653]], "relaxed_in": "r²SCAN+rVV10", "starting_structure": "a calculated one from the Alexandria database"}, "values": {"sites": {"Rb": {"Vzz_1e21_V_per_m2": -2.85, "asymmetry": 0.67, "isotope": "87Rb", "quadrupole_coupling_size_MHz": 9.21, "highest_NQR_line_MHz": 4.94}, "Co": {"Vzz_1e21_V_per_m2": 3.01, "asymmetry": 0.26, "Vzz_axis": "towards a neighbouring S", "isotope": "59Co", "quadrupole_coupling_size_MHz": 30.6, "highest_NQR_line_MHz": 6.51}, "Np": {"Vzz_1e21_V_per_m2": null}, "S1": {"Vzz_1e21_V_per_m2": 4.61, "asymmetry": 0.18, "isotope": "33S", "quadrupole_coupling_size_MHz": 7.73, "highest_NQR_line_MHz": 3.89}, "S2": {"Vzz_1e21_V_per_m2": 0.66, "asymmetry": 0.98, "isotope": "33S", "quadrupole_coupling_size_MHz": 1.11, "highest_NQR_line_MHz": 0.638}, "S3": {"Vzz_1e21_V_per_m2": -4.75, "asymmetry": 0.55, "isotope": "33S", "quadrupole_coupling_size_MHz": 7.97, "highest_NQR_line_MHz": 4.18}}}, "ground_state": {"method": "r²SCAN+rVV10", "program": "dft", "energy_above_hull_meV_per_atom": 18, "magnetic_order": "antiferromagnetic"}, "notes_on_the_results": {"notes": ["In 10²¹ V/m², Vzz comes out as +13.6 (asymmetry 0.13) at Np. That isn't given as a value, since the f shell may be partly filled, and this calculation can't be relied on for which of its orbitals are filled.", "By Löwdin's projections, Co's d orbitals hold 7.67 electrons, and dxy + dx²−y² − (dxz + dyz)/2 − dz² is +0.09, with z along the axis of Vzz. These counts move charge from anions to cations, so they compare only between sites with like neighbours, and to about 0.03 electron. A positive imbalance makes Vzz more positive, but uneven p orbitals, which aren't counted, often outweigh it.", "Where the asymmetry is near 1, Vzz's sign and axis say little.", "The remaining notes are on the crystal's structure and ground state.", "In its magnetic order, a distortion shifts atoms by up to 0.02 Å, which is averaged out in the structure that is given."]}, "run_times": {"this_property": ["r²SCAN+rVV10 single point with electric field gradients (24 atoms, 200 k-points, spin-polarised): 11 min on 16 vCPUs (Intel Xeon).", "r²SCAN+rVV10 single point (24 atoms, 200 k-points, spin-polarised): 5.3 min on 16 vCPUs (AMD EPYC).", "Together these used 4.4 vCPU-hours."]}}